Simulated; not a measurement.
{"formula": "KAmS2", "space_group": "R-3m", "property": "relaxed structure and formation energy", "method": {"name": "r²SCAN+rVV10", "program": "dft", "known_error": "On compounds of Pa to Cm in our tests, with or without rVV10, it missed over 50 measured formation enthalpies by 0.07 to 0.08 eV per atom and 147 volumes by 2.2% on average."}, "notes": ["DFT took every step of the relaxation. No distortion of lower symmetry was looked for, except any that an order of spins or orbitals brings, so the crystal may be unstable against one.", "The values with spin–orbit coupling rest on a further run, with no atom moved and the spins started along c. All the others leave it out. With Pa to Cm we haven't tested the coupling's effect on the formation energy against measurement, and it can differ much between functionals and between programs.", "The hull is built from a list of measured and predicted phases of these elements, in the same method. Most of those were relaxed by a learned potential and then loosely by DFT, which in a few left the potential's cell as it was.", "In our tests the cohesive energies of Th to Cm missed by up to 1 eV per atom.", "The density takes Am's mass number as 243.", "The states at the Fermi level are averaged over about 0.1 eV.", "Nearly all the compounds of Am from which the hull is built are copies of like elements' compounds, so a missing competing phase is likelier than usual.", "A partly filled 5f shell has several states in r²SCAN, and a calculation can end in one that is up to 0.1 eV per atom above the lowest, with another gap and another ranking of the magnetic orders. In our tests against measurement, r²SCAN bound trivalent americium too weakly, by about 0.8 eV for each Am atom, and tetravalent by 0.4. So it can make americium divalent where it really isn't.", "The moments on americium are the spins alone, without the orbital moment. In trivalent americium, the usual kind, the orbital moment cancels the spin, so americium may really have no moment.", "Americium has no stable isotope, so this crystal is radioactive.", "r²SCAN puts the filled 5f levels of americium too high and the empty ones too low, which can close a gap, and then makes its magnetic order unreliable.", "r²SCAN+rVV10 can give a metal moments that are too large, or that the real one lacks, and can choose the wrong order."], "caution": "Some of these results are doubtful; see the notes after them.", "structure": {"cell": {"a": 4.146, "c": 21.493}, "sites": [["K", "3a", 0, 0, 0], ["Am", "3b", 0, 0, 0.5], ["S", "6c", 0, 0, 0.2347]], "relaxed_in": "r²SCAN+rVV10", "before_relaxation": {"source": "a guess, made by putting other elements into another crystal's structure, with its cell estimated from like compounds, by learned potentials and a fit to DFT's volumes", "space_group": "R-3m", "cell": {"a": 4.151, "c": 21.882}, "sites": [["K", "3a", 0, 0, 0], ["Am", "3b", 0, 0, 0.5], ["S", "6c", 0, 0, 0.2346]]}}, "values": {"formation_energy_eV_per_atom": -1.9, "energy_above_hull_meV_per_atom": 0, "cohesive_energy_eV_per_atom": 4.32, "band_gap_eV": 0.0, "states_at_fermi_level_per_eV_per_atom": 0.58, "unenhanced_sommerfeld_coefficient_mJ_per_K2_per_mol_of_atoms": 1.36, "density_g_per_cm3": 5.39, "volume_Å3_per_atom": 26.66, "magnetic_order": "ferromagnetic", "kind_of_order_is_decided_in_this_method": false, "net_moment_μB_per_formula_unit": 6.0, "formation_energy_with_spin_orbit_eV_per_atom": -1.938, "band_gap_with_spin_orbit_eV": 0.0, "states_at_fermi_level_with_spin_orbit_per_eV_per_atom": 0.6, "dimensions_of_bonding": 3, "is_polar": false, "nearest_neighbours_Å": {"Am–S": 2.8, "K–S": 3.2}, "neighbours": {"K": "6 S at 3.20 Å [KS₆ octahedron, angles 81 to 99°]", "Am": "6 S at 2.80 Å [AmS₆ octahedron, angles 85 to 95°]", "S": "3 Am at 2.80 Å and 3 K at 3.20 Å"}, "lowest_mixture_of_other_formulas": [{"formula": "KAm2S3", "space_group": "P6_3/mmc", "share_of_atoms": 0.75, "formation_energy_eV_per_atom": -2.059, "structure_is_by_analogy": true}, {"formula": "K2S2", "space_group": "P-62m", "share_of_atoms": 0.25, "formation_energy_eV_per_atom": -1.119, "structure_is_from": "the Materials Project"}], "energy_above_that_mixture_meV_per_atom": -76}, "notes_on_the_results": {"notes": ["Through its 6 S, Am shares edges with 6 Am. That count leaves out K.", "The formation energy is relative to bcc K, double hcp Am (antiferromagnetic in r²SCAN+rVV10, unlike the real metal) and orthorhombic S₈.", "Another structure of this formula, one built by analogy with a form of CsNdS₂, in space group P6_3/mmc, lies 6 meV per atom above the crystal.", "The relaxed crystal is itself among the listed phases, one built by analogy with a form of KCeS₂.", "The magnetic order is undecided, since the lowest states are too close to rank with confidence."]}, "run_times": {"relaxation_and_ground_state": ["r²SCAN+rVV10 single point, 10 runs (spin-polarised): from 11 s (4 atoms, 108 k-points, light settings) to 38 s (8 atoms, 54 k-points, light settings) on 4 vCPUs, summing to 4.7 min.", "r²SCAN+rVV10 single point, 6 runs (spin-polarised): from 8 s (8 atoms, 196 k-points, light settings) to 51 s (16 atoms, 400 k-points, light settings) on 16 vCPUs, summing to 2.3 min.", "r²SCAN+rVV10 relaxation, 2 runs (4 atoms, spin-polarised, 5 steps): 27 s (392 k-points) and 70 s (2,048 k-points) on 16 vCPUs (AMD EPYC).", "r²SCAN+rVV10 single point with band energies, 2 runs (4 atoms, 2,048 k-points, spin-polarised): 25 s (bands at 8 k-points) and 34 s (bands at 213 k-points) on 16 vCPUs (AMD EPYC).", "r²SCAN+rVV10 single point with density of states (4 atoms, 1,372 k-points, spin-polarised): 20 s on 16 vCPUs (AMD EPYC).", "r²SCAN+rVV10+SOC single point with density of states (4 atoms, 1,372 k-points): 69 s on 16 vCPUs (AMD EPYC).", "Together these used 2.0 vCPU-hours."]}}